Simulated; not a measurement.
{"defect": "interstitial H", "place": "2.7 Å into the amorphous Si₃N₄ from interface 1, the Ga face, (0001), of GaN under Si₃N₄", "stack": "Si₃N₄ on the polar faces of GaN", "series": ["interstitial H in a stack of Si₃N₄ on the polar faces of GaN, by its depth at interface 1, the Ga face, (0001), of GaN under Si₃N₄"], "model": "The clean cell has 292 atoms and is 11.5 × 11.5 Å in the plane. It repeats 12 Å of GaN and 11 Å of amorphous Si₃N₄, with no vacuum. In the plane the GaN has r²SCAN's lattice constant (a = 3.184 Å). The film is one small network of about 3.0 g/cm³, which stands in for the glass. 10% of its atoms are H, which its band edges and permittivity leave out. Interface 1 has 13 Ga–N bonds to the film. Interface 2 has seven N–Si bonds to the film, with three threefold N atoms left unbonded to it. Both faces' bonding was chosen by counting electrons, to fill every bond and to offset the crystal's polarisation. In r²SCAN the highest filled level, which lies mostly on N in the film, is 0.4 eV over the channel's valence edge. The cell has one twofold N atom, five fourfold N atoms and one fivefold Si atom. The cell is one of 48 networks that were annealed by switching bonds under a model of springs, with 21 H atoms on chosen sorts of site. The learned potential PET-MAD relaxed the lowest, and r²SCAN chose among eight for a low energy, a clean gap, a small field in the channel and a usual density. The cell was aged until 47 anneals and pushes with PET-MAD proposed nothing that r²SCAN put 0.01 eV lower. r²SCAN then relaxed its atoms and its period. A real interface has many local structures, and this is only one.", "method": "Plane-wave PAW DFT in our DFT code, with waves that fade out about a cutoff of 510 eV and end at 561, the one k-point (¼, ¼, ¼) and 0.01 eV of Gaussian smearing. The meta-GGA r²SCAN and the screened hybrid HSE06 each relaxed all the atoms, at a fixed lattice. The learned potential PET-MAD, which knows no charge, relaxed 112 starts near this site and proposed 32 forms. Rough neutral single points, and then the relaxed states' orbitals, suggested which charges could be stable with the Fermi level between about 0.0 and 4.8 eV on HSE06's scale below. No charge past ±4 was tried, nor past ±2 in a cell that differs from the clean one only by an O atom or an added H. r²SCAN relaxed the likeliest forms, and some that were built by rule, with the charge +2, +1, 0 or −1. In each charge that it held, it also relaxed any new form among the lowest two that another learned potential found from those forms and 32 or more distortions. That search had two rounds, whose starts and forms are counted together, repeats included. The second had more and other distortions, and handed up to twice as many forms to r²SCAN. HSE06 relaxed the lowest of them and further starts, with the charge +2, +1, 0 or −1. Each charge's lowest state was then solved again, in every functional, with a free spin and a search for lower electronic states. A charge counts only if it stays at the defect. Its periodic images are removed by this study's own solution of Komsa and Pasquarello's model, with a Gaussian charge and a fitted dipole between layers of calculated permittivity, lined up at the far atoms. As a check, HSE06 relaxed each state again in a cell of twice the area, without that search. A layer's band edges are calculated apart, in the same functional on a k-mesh, and lined up by the potential at its inner atoms. They are the bulk material's, and lack a thin layer's confinement, though a monolayer's are those of the lone sheet. A crystal's have r²SCAN's shift from spin–orbit coupling, which nothing else has, and a glass's lie in the tails of its bands. No energy has vibrations or temperature.", "known_errors": "Against 10 measured levels of dangling bonds at Si and SiC under SiO₂, HSE06 was 0.58 eV off on average (28% of the gap). That failed our check, as it did no better between like cases than predicting no change. On Si its +1/0 levels were on average 0.31 eV too low (28%), and its 0/−1 levels 0.13 eV too high (12%). On SiC those of a C adatom over a second-layer C, which may not be the measured centre, were 2.01 eV too high (62%). On the hollow site, which was tried afterwards, its +1/0 level was 0.43 eV too low (13%), and its 0/−1 level 0.92 eV too high (28%). Against 46 measured levels of main-group defects in bulk crystals, placed in the middle of such stacks' channels, HSE06 gave a value for 43, and was 0.13 eV off on average (7% of the gap). That missed our marks, but beat predicting no change between like cases. Against 24 measured levels of transition metals placed likewise, HSE06 was 0.18 eV off on average (13% of the gap). That passed our check. Against 9 measured levels in insulators, which are less surely assigned, HSE06 gave a value for 7, and was 0.54 eV off on average (8% of the insulator's calculated gap), mostly too low. That missed our marks, but beat predicting no change between like cases. Against 36 measured valence offsets at insulators, HSE06 was 0.73 eV off on average (36% of their size), mostly too low. That missed our marks, but beat predicting no change between like cases. HSE06's isotropic hyperfine couplings were a median of 22% from 9 measured ones. That missed our marks, but beat predicting no change between like cases. This stack's HSE06 barrier for holes from amorphous Si₃N₄ into GaN, at its (0001) face, is 0.10 eV (23%) over the median of 4 laboratories' measurements, which span 1.6 eV. This stack's HSE06 barrier for holes from GaN into amorphous Si₃N₄, at its (000-1) face, is 0.51 eV (11% of the latter layer's calculated gap) under the median of 2 laboratories' measurements. At the nitride's K centre (a dangling bond on Si with three N behind it), HSE06 had the neutral's spin on that Si, as measured, at 6 of 6 sites, and the measured negative U at 2 of 6 sites (with no value at 1). The mean of its two levels was 1.22 eV too low (27% of the gap). This is no independent check. A 4×4 k-mesh moved r²SCAN's formation energies of seven defects by up to 0.03 eV (about 1%) in a stack on Si that is 12 Å wide, and a Si vacancy's by 0.18 eV (about 5%) in one of 11 Å. The search for forms had one round unless the method says two, and it can miss a lower one, above all in a glass. After one round, a harder search put some charge over 0.1 eV lower in r²SCAN in 18 of 70 random defects, by 0.55 eV on average (19% of those formation energies) and up to 1.3. After two, a third round did so in 8 of 50 others, by 0.47 eV on average (23% of those formation energies) and up to 1.0. A state with fewer than two unpaired electrons had our DFT code's light search for lower electronic states, and its standard one lowered none of 180 such states. In 139 defects, VASP's r²SCAN levels on the same structures differed by 0.02 eV on average (0.8% of the first layer's HSE06 gap).", "notes": ["In HSE06's charge +2 and +1 one of the stack's own H atoms has left its bond (Ga137–H160), which makes another defect. Its energy and levels include that reaction.", "In HSE06's charge 0 the H is no atom or hydride, but still a proton on an anion, and each electron beyond charge +1 lies on the stack's own atoms beside it.", "The defect may have further levels in its own layer's wider gap, since a charge whose orbital lies in the bands of GaN can't be kept on it here.", "A level within about 1 eV of an edge of amorphous Si₃N₄ may be that of a carrier which the glass traps by itself, beside the defect.", "In charge −1 it lies 1.5 Å into the amorphous Si₃N₄ from interface 1, the Ga face, (0001), of GaN under Si₃N₄.", "In HSE06 the valence band of amorphous Si₃N₄ reaches into the gap of GaN, to 0.45 eV, so a level or a Fermi level under that lies in that band.", "At a level outside the gap of GaN, one of the two charges would in time give its carrier to those bands. It stays at the defect here, since this thin cell's gap is wider or its own atoms hold it."], "conventions": "Edges, levels and orbitals count from each functional's own valence edge of GaN, where that layer comes nearest to the defect. A formation energy has the Fermi level there, and exchanges atoms with H₂ molecules. Atoms keep their numbers in the clean stack. The near atoms' places count from the defect's centre, with z across the layers. Each is at its periodic image nearest that, so a bond may cross the cell's edge. An IAO charge is an atom's charge in our DFT code's intrinsic atomic orbitals. A distortion includes any shift of whole layers against each other, which so small a cell can exaggerate.", "band_edges_eV": {"HSE06": {"GaN": {"valence": 0.0, "conduction": 3.21}, "amorphous Si₃N₄": {"valence": 0.45, "conduction": 4.9}}, "HISS": {"GaN": {"valence": 0.0, "conduction": 4.06}, "amorphous Si₃N₄": {"valence": 0.36, "conduction": 5.64}}, "TASK": {"GaN": {"valence": 0.0, "conduction": 3.11}, "amorphous Si₃N₄": {"valence": 0.52, "conduction": 5.03}}, "r²SCAN": {"GaN": {"valence": 0.0, "conduction": 2.36}, "amorphous Si₃N₄": {"valence": 0.53, "conduction": 4.08}}, "G₀W₀ from HSE06, in the bulk crystal, on HSE06's scale, with no like correction to the defect's levels": {"known_error": "G₀W₀'s edges aren't shown to be better than the hybrids'. It has no vertex terms or vibrations, its gap of Si is 1.41 eV, or 26% over the 1.12 measured at room temperature, and a start from r²SCAN made seven crystals' gaps 6 to 15% narrower.", "GaN": {"valence": -0.8, "conduction": 3.11}}}, "lowest held charges as the Fermi level rises through the gap of GaN": {"HSE06": ["+1", "−1"], "HISS": ["+2", "+1", "−1"], "TASK": ["+1", "−1"], "r²SCAN": ["+1", "−1"]}, "charge_transition_levels": [{"charges": "+2/+1", "eV": {"HSE06": -0.15, "HISS": 0.33, "TASK": -0.81, "r²SCAN": -0.56}, "against GaN": {"under the valence edge": ["HSE06", "TASK", "r²SCAN"], "in the gap": ["HISS"]}, "in_HSE06": {"both_charges_can_be_the_lowest": true, "mass_weighted_distortion_angstrom_root_u": 11.6, "note": "The two charges differ in their bonds, so the distortion and any relaxation energy include that rebonding, which may have a barrier.", "from the edges of GaN, eV": {"over_valence": -0.15, "under_conduction": 3.36}, "from the edges of amorphous Si₃N₄, eV": {"over_valence": -0.6, "under_conduction": 5.04}, "at the fixed atoms of charge +2": {"vertical_level_eV": 1.34, "relaxation_energy_eV": 1.48}, "eV in a cell of twice the area": -0.25}}, {"charges": "+1/0", "eV": {"HSE06": 3.27, "HISS": 3.51, "TASK": 2.84, "r²SCAN": 2.68}, "against GaN": {"over the conduction edge": ["HSE06", "r²SCAN"], "in the gap": ["HISS", "TASK"]}, "in_HSE06": {"both_charges_can_be_the_lowest": false, "mass_weighted_distortion_angstrom_root_u": 11.5, "note": "The two charges differ in their bonds, so the distortion and any relaxation energy include that rebonding, which may have a barrier.", "from the edges of GaN, eV": {"over_valence": 3.27, "under_conduction": -0.06}, "from the edges of amorphous Si₃N₄, eV": {"over_valence": 2.82, "under_conduction": 1.62}, "at the fixed atoms of charge 0": {"vertical_level_eV": 1.22, "relaxation_energy_eV": 2.06}, "eV in a cell of twice the area": 3.31}}, {"charges": "+1/−1", "eV": {"HSE06": 2.93, "HISS": 3.28, "TASK": 2.43, "r²SCAN": 2.34}, "against GaN": {"in the gap": ["HSE06", "HISS", "TASK", "r²SCAN"]}, "in_HSE06": {"both_charges_can_be_the_lowest": true, "mass_weighted_distortion_angstrom_root_u": 6.6, "note": "The two charges differ in their bonds, so the distortion and any relaxation energy include that rebonding, which may have a barrier.", "from the edges of GaN, eV": {"over_valence": 2.93, "under_conduction": 0.28}, "from the edges of amorphous Si₃N₄, eV": {"over_valence": 2.48, "under_conduction": 1.96}, "eV in a cell of twice the area": 2.92}}, {"charges": "0/−1", "eV": {"HSE06": 2.59, "HISS": 3.05, "TASK": 2.02, "r²SCAN": 1.99}, "against GaN": {"in the gap": ["HSE06", "HISS", "TASK", "r²SCAN"]}, "in_HSE06": {"both_charges_can_be_the_lowest": false, "mass_weighted_distortion_angstrom_root_u": 8.0, "note": "The two charges differ in their bonds, so the distortion and any relaxation energy include that rebonding, which may have a barrier.", "from the edges of GaN, eV": {"over_valence": 2.59, "under_conduction": 0.62}, "from the edges of amorphous Si₃N₄, eV": {"over_valence": 2.14, "under_conduction": 2.31}, "at the fixed atoms of charge −1": {"vertical_level_eV": 0.63, "relaxation_energy_eV": 1.96}, "eV in a cell of twice the area": 2.53}}], "U = E(q+1) + E(q−1) − 2E(q), in eV, by q": {"+1": {"HSE06": 3.42, "HISS": 3.18, "TASK": 3.65, "r²SCAN": 3.24}, "0": {"HSE06": -0.68, "HISS": -0.45, "TASK": -0.82, "r²SCAN": -0.69}}, "charge_states": [{"charge": "+2", "formation_energy_eV": {"HSE06": -2.39, "HISS": -3.29, "r²SCAN": -1.39}, "in_HSE06": {"net_spin_moment_mu_B": 1, "atoms": [{"atom": "H293", "bonds_angstrom": {"N241": 1.018}, "iao_charge": 0.29}, {"atom": "N281", "bonds_angstrom": {"Si203": 1.726, "Si191": 1.766, "Si193": 1.795}, "bond_angles_degrees": [109.1, 116.6, 130.7], "iao_charge": -0.85, "iao_charge_in_the_clean_stack": -1.16}, {"atom": "Ga137", "bonds_angstrom": {"N121": 1.866, "N132": 1.879, "N124": 1.885}, "bond_angles_degrees": [116.0, 119.7, 120.0], "iao_charge": 0.94, "iao_charge_in_the_clean_stack": 0.71}, {"atom": "H160", "bonds_angstrom": {"Si201": 1.459}, "iao_charge": -0.17, "iao_charge_in_the_clean_stack": -0.18}, {"atom": "Si201", "bonds_angstrom": {"H160": 1.459, "N278": 1.71, "N272": 1.742, "N157": 1.775}, "bond_angles_degrees": [92.7, 94.3, 109.1, 110.8, 123.6, 126.4], "iao_charge": 1.28, "iao_charge_in_the_clean_stack": 1.39}, {"atom": "N241", "bonds_angstrom": {"H293": 1.018, "Si203": 1.747, "Si217": 1.787}, "bond_angles_degrees": [108.0, 110.2, 141.6], "iao_charge": -1.01, "iao_charge_in_the_clean_stack": -1.03}], "new_bonds_angstrom": {"H160–Si201": 1.46, "N241–H293": 1.02}, "broken_bonds_angstrom": {"Ga137–H160": 4.2, "Si201–N241": 3.15}, "largest_move_of_a_host_atom_angstrom": {"within 5 Å": 2.31, "beyond": 0.14}, "hirshfeld_spins": {"N281": 0.51, "N283": 0.12, "N261": 0.09}, "hyperfine_couplings_MHz": [{"atom": "N281", "isotope": "N-14", "isotropic": 26.6, "principal_values": [-5.3, -5.0, 90.2]}, {"atom": "Si201", "isotope": "Si-29", "isotropic": -32.2, "principal_values": [-42.9, -27.0, -26.9]}, {"atom": "Si203", "isotope": "Si-29", "isotropic": 21.7, "principal_values": [20.3, 21.9, 22.8]}, {"atom": "N283", "isotope": "N-14", "isotropic": 3.9, "principal_values": [-4.3, -4.2, 20.2]}], "localised_orbitals": [{"eV": 1.02, "spin": "down", "filling": 0.0, "share_on_the_near_atoms": 0.6, "largest_shares": {"N281": 0.48, "N283": 0.12, "N261": 0.08}}], "included_correction_for_periodic_images_eV": 0.37, "near_atoms_angstrom": {"H293": [0.01, 0.02, 0.04], "N241": [-0.22, 0.05, 1.03], "H160": [0.34, 2.05, 0.04], "H154": [0.12, -1.84, -0.99], "N272": [1.58, 0.41, -1.57], "Si203": [-1.67, 1.0, 1.28], "Si217": [1.08, -0.77, 1.92], "Si201": [1.56, 1.95, -0.76], "N289": [2.35, -1.28, 0.73], "Si215": [2.79, -0.14, -0.44], "N281": [-1.34, 2.65, 0.86], "N153": [-0.05, -2.76, -1.41], "N291": [-3.08, 0.73, 0.38], "N240": [-2.55, -1.69, -1.19], "N278": [2.89, 1.53, 0.23], "H178": [1.86, 1.9, 1.93], "N267": [0.16, -2.1, 2.55], "Si191": [0.03, 3.22, 1.83], "Ga137": [-1.06, 0.93, -3.76], "N132": [0.23, -0.41, -4.04], "N157": [1.36, 3.54, -1.51], "Si193": [-2.38, 3.9, 0.12], "N121": [-2.84, 0.39, -3.93], "N124": [-0.61, 2.75, -3.98]}}, "change of HSE06's formation energy in a cell of twice the area, eV": 0.05}, {"charge": "+1", "formation_energy_eV": {"HSE06": -2.54, "HISS": -2.96, "r²SCAN": -1.95}, "in_HSE06": {"net_spin_moment_mu_B": 0, "atoms": [{"atom": "H293", "bonds_angstrom": {"N157": 1.038}, "iao_charge": 0.31}, {"atom": "Ga137", "bonds_angstrom": {"N121": 1.882, "N132": 1.884, "N124": 1.885}, "bond_angles_degrees": [112.7, 118.8, 119.9], "iao_charge": 0.92, "iao_charge_in_the_clean_stack": 0.71}, {"atom": "H160", "bonds_angstrom": {"Si201": 1.518}, "iao_charge": -0.19, "iao_charge_in_the_clean_stack": -0.18}, {"atom": "N157", "bonds_angstrom": {"H158": 1.032, "H293": 1.038, "Si214": 1.792, "Ga140": 1.986}, "bond_angles_degrees": [99.1, 103.4, 103.9, 112.5, 117.1, 117.6], "iao_charge": -0.81, "iao_charge_in_the_clean_stack": -0.85}, {"atom": "Si201", "bonds_angstrom": {"H160": 1.518, "N278": 1.683, "N272": 1.735, "N241": 1.778}, "bond_angles_degrees": [100.0, 104.0, 105.8, 113.5, 114.3, 118.8], "iao_charge": 1.23, "iao_charge_in_the_clean_stack": 1.39}, {"atom": "Si215", "bonds_angstrom": {"N272": 1.678, "N289": 1.707, "N155": 1.814, "N238": 1.888}, "bond_angles_degrees": [101.4, 105.5, 105.9, 108.7, 116.2, 118.4], "iao_charge": 1.45, "iao_charge_in_the_clean_stack": 1.48}, {"atom": "N278", "bonds_angstrom": {"Si231": 1.675, "Si201": 1.683}, "bond_angles_degrees": [134.6], "iao_charge": -1.16, "iao_charge_in_the_clean_stack": -1.15}], "new_bonds_angstrom": {"N157–H293": 1.04, "H160–Si201": 1.52, "Si215–N238": 1.89}, "broken_bonds_angstrom": {"Ga137–H160": 2.54, "N157–Si201": 3.17, "Si215–N278": 2.94}, "largest_move_of_a_host_atom_angstrom": {"within 5 Å": 1.22, "beyond": 0.28}, "included_correction_for_periodic_images_eV": 0.07, "near_atoms_angstrom": {"N241": [0.05, 0.16, 0.78], "Si201": [1.08, 0.77, -0.54], "H154": [0.02, -1.78, -0.99], "H160": [0.11, 1.5, -1.45], "Si203": [-1.54, 1.06, 1.13], "Si217": [1.17, -0.77, 1.8], "N272": [1.64, -0.46, -1.63], "N278": [2.45, 1.57, 0.0], "N281": [-1.17, 2.61, 0.64], "N289": [2.51, -1.43, 0.79], "N153": [-0.1, -2.72, -1.37], "H178": [1.79, 1.9, 1.81], "N291": [-3.07, 0.73, 0.36], "N267": [0.15, -2.05, 2.45], "Si215": [2.93, -1.2, -0.85], "N240": [-2.57, -1.7, -1.19], "H293": [1.64, 3.02, -0.88], "Ga137": [-1.06, 0.97, -3.65], "N132": [0.2, -0.37, -4.04], "N157": [1.28, 3.8, -1.47], "Si231": [4.06, 1.59, -0.46], "N238": [2.94, -2.98, -1.48], "N155": [4.39, -0.21, -1.24], "N121": [-2.84, 0.41, -3.9], "Ga140": [1.16, 3.29, -3.39], "Si214": [-0.04, 4.81, -0.81], "N124": [-0.63, 2.78, -3.97], "H158": [2.05, 4.49, -1.45]}}, "change of HSE06's formation energy in a cell of twice the area, eV": -0.05, "higher_forms_without_the_electronic_search": {"r²SCAN": [{"eV_higher": 0.25, "net_spin_moment_mu_B": 0, "new_bonds_angstrom": {"N272–H293": 1.01}}, {"eV_higher": 0.43, "net_spin_moment_mu_B": 0, "new_bonds_angstrom": {"N241–H293": 1.03}}, {"eV_higher": 0.5, "net_spin_moment_mu_B": 0, "new_bonds_angstrom": {"N240–H293": 1.03}, "broken_bonds_angstrom": {"Ga142–N240": 2.53}}, {"eV_higher": 0.81, "net_spin_moment_mu_B": 0, "new_bonds_angstrom": {"H160–Si201": 1.43, "N241–H293": 1.02}, "broken_bonds_angstrom": {"Ga137–H160": 4.18, "Si201–N241": 3.2}}, {"eV_higher": 0.92, "net_spin_moment_mu_B": 0, "new_bonds_angstrom": {"N272–H293": 1.02}}, {"eV_higher": 0.96, "net_spin_moment_mu_B": 0, "new_bonds_angstrom": {"H160–Si201": 1.54, "Si201–N281": 2.15, "N272–H293": 1.01}, "broken_bonds_angstrom": {"Ga137–H160": 2.27, "Si201–N272": 2.95}}]}}, {"charge": "0", "formation_energy_eV": {"HSE06": 0.73, "HISS": 0.54, "r²SCAN": 0.73}, "in_HSE06": {"net_spin_moment_mu_B": 1, "atoms": [{"atom": "H293", "bonds_angstrom": {"N241": 1.019}, "iao_charge": 0.29}, {"atom": "Si201", "bonds_angstrom": {"N278": 1.746, "N272": 1.768, "N157": 1.81}, "bond_angles_degrees": [90.1, 119.5, 122.3], "iao_charge": 1.09, "iao_charge_in_the_clean_stack": 1.39}, {"atom": "N241", "bonds_angstrom": {"H293": 1.019, "Si217": 1.773, "Si203": 1.775}, "bond_angles_degrees": [107.7, 109.4, 142.4], "iao_charge": -1.0, "iao_charge_in_the_clean_stack": -1.03}], "new_bonds_angstrom": {"N241–H293": 1.02}, "broken_bonds_angstrom": {"Si201–N241": 2.95}, "largest_move_of_a_host_atom_angstrom": {"within 5 Å": 0.73, "beyond": 0.12}, "hirshfeld_spins": {"Si201": 0.47, "N157": 0.07, "N281": 0.07}, "hyperfine_couplings_MHz": [{"atom": "Si201", "isotope": "Si-29", "isotropic": -973.9, "principal_values": [-1092.1, -916.2, -913.4]}, {"atom": "N157", "isotope": "N-14", "isotropic": 38.2, "principal_values": [34.3, 34.7, 45.7]}, {"atom": "N278", "isotope": "N-14", "isotropic": 30.8, "principal_values": [28.1, 28.4, 35.9]}, {"atom": "N281", "isotope": "N-14", "isotropic": 22.5, "principal_values": [18.5, 18.5, 30.4]}], "localised_orbitals": [{"eV": 1.61, "spin": "up", "filling": 1.0, "share_on_the_near_atoms": 0.74, "largest_shares": {"Si201": 0.38, "N281": 0.12, "N157": 0.07}}], "included_correction_for_periodic_images_eV": 0.0, "near_atoms_angstrom": {"H293": [0.0, 0.0, 0.0], "N241": [-0.21, 0.04, 1.0], "H154": [0.12, -1.84, -0.99], "N272": [1.59, 0.35, -1.54], "H160": [-1.06, 1.06, -1.73], "Si203": [-1.64, 1.06, 1.22], "Si217": [1.08, -0.78, 1.9], "Si201": [1.43, 1.87, -0.65], "N289": [2.38, -1.3, 0.75], "Si215": [2.81, -0.16, -0.44], "N281": [-1.23, 2.59, 0.68], "N153": [-0.05, -2.76, -1.41], "N291": [-3.09, 0.71, 0.4], "H178": [1.85, 1.87, 1.92], "N278": [2.89, 1.5, 0.24], "N240": [-2.56, -1.7, -1.18], "N267": [0.17, -2.11, 2.55], "N157": [1.27, 3.47, -1.48]}}, "change of HSE06's formation energy in a cell of twice the area, eV": -0.01, "higher_forms_without_the_electronic_search": {"HSE06": [{"eV_higher": 0.08, "net_spin_moment_mu_B": 1, "new_bonds_angstrom": {"H154–N272": 1.02, "N241–H293": 1.02}, "broken_bonds_angstrom": {"N153–H154": 2.49, "Si201–N241": 2.68}}], "r²SCAN": [{"eV_higher": 0.04, "net_spin_moment_mu_B": 1, "new_bonds_angstrom": {"N157–H293": 1.03}, "broken_bonds_angstrom": {"N157–Si201": 3.06}}, {"eV_higher": 0.42, "net_spin_moment_mu_B": 1, "new_bonds_angstrom": {"H160–Si201": 1.57, "N272–H293": 1.01}, "broken_bonds_angstrom": {"Ga137–H160": 1.95}}, {"eV_higher": 0.57, "net_spin_moment_mu_B": 1, "new_bonds_angstrom": {"N240–H293": 1.02}, "broken_bonds_angstrom": {"Ga142–N240": 2.76}}, {"eV_higher": 1.49, "net_spin_moment_mu_B": 1, "new_bonds_angstrom": {"H160–H293": 0.78}}]}}, {"charge": "−1", "formation_energy_eV": {"HSE06": 3.32, "HISS": 3.59, "r²SCAN": 2.73}, "in_HSE06": {"net_spin_moment_mu_B": 0, "atoms": [{"atom": "H293", "bonds_angstrom": {"Si201": 1.424}, "iao_charge": -0.08}, {"atom": "N157", "bonds_angstrom": {"H158": 1.018, "Si214": 1.706, "Ga140": 1.89}, "bond_angles_degrees": [103.4, 106.5, 117.3], "iao_charge": -1.0, "iao_charge_in_the_clean_stack": -0.85}, {"atom": "Si201", "bonds_angstrom": {"H293": 1.424, "N272": 1.757, "N278": 1.779, "N241": 1.792}, "bond_angles_degrees": [90.4, 107.6, 108.3, 110.7, 112.4, 126.1], "iao_charge": 1.21, "iao_charge_in_the_clean_stack": 1.39}], "new_bonds_angstrom": {"Si201–H293": 1.42}, "broken_bonds_angstrom": {"N157–Si201": 2.97}, "largest_move_of_a_host_atom_angstrom": {"within 5 Å": 0.97, "beyond": 0.17}, "included_correction_for_periodic_images_eV": 0.12, "near_atoms_angstrom": {"N241": [0.09, 0.23, 0.84], "Si201": [1.04, 0.93, -0.51], "H154": [0.08, -1.73, -1.04], "Si203": [-1.51, 1.09, 1.15], "H293": [0.22, 1.88, -1.18], "N272": [1.61, -0.34, -1.59], "Si217": [1.18, -0.75, 1.83], "H160": [-1.32, 0.78, -1.79], "N278": [2.7, 1.2, 0.06], "N281": [-1.17, 2.64, 0.69], "N289": [2.55, -1.39, 0.84], "N153": [-0.07, -2.69, -1.39], "Si215": [2.94, -0.5, -0.55], "N291": [-3.03, 0.74, 0.39], "N267": [0.17, -2.03, 2.46], "H178": [1.85, 1.93, 1.86], "N240": [-2.6, -1.71, -1.19], "N157": [1.23, 3.73, -1.49], "Ga140": [1.12, 3.29, -3.32], "Si214": [0.03, 4.77, -0.86], "H158": [2.09, 4.26, -1.37]}}, "change of HSE06's formation energy in a cell of twice the area, eV": -0.07, "higher_forms_without_the_electronic_search": {"r²SCAN": [{"eV_higher": 0.21, "net_spin_moment_mu_B": 0, "new_bonds_angstrom": {"Si191–Si201": 2.44, "N241–H293": 1.02}, "broken_bonds_angstrom": {"Si201–N241": 3.01}}, {"eV_higher": 0.49, "net_spin_moment_mu_B": 0, "new_bonds_angstrom": {"N157–H293": 1.12}, "broken_bonds_angstrom": {"N157–Si201": 2.95}}, {"eV_higher": 0.83, "net_spin_moment_mu_B": 0, "new_bonds_angstrom": {"Si203–H293": 1.58, "Si229–H293": 1.72}}, {"eV_higher": 1.66, "net_spin_moment_mu_B": 0, "new_bonds_angstrom": {"H160–Si201": 1.53, "N272–H293": 1.01}, "broken_bonds_angstrom": {"Ga137–H160": 1.96, "N157–Si201": 2.43}}, {"eV_higher": 1.77, "net_spin_moment_mu_B": 0, "new_bonds_angstrom": {"Ga141–H293": 1.9, "Si218–H293": 1.57}}]}}], "agreement_of_the_functionals": {"formation_energies_of_one_sign": "4 of 4"}, "run_times": ["r²SCAN relaxation in our DFT code, 32 runs (292 to 293 atoms): 60 to 1,313 s each on 16 vCPUs (AMD EPYC, AMD EPYC 9755, Intel Xeon, Intel Xeon 6975P-C).", "search of the defect's forms with the learned potential PET-MAD, 2 runs (293 atoms): 604 to 754 s each on 16 vCPUs (Intel Xeon).", "r²SCAN single point with a search for lower states in our DFT code, 5 runs (292 to 293 atoms): 124 to 949 s each on 16 vCPUs (AMD EPYC, Intel Xeon).", "r²SCAN rough single points on the proposed forms in our DFT code, 7 runs (293 atoms): 124 to 191 s each on 16 vCPUs (AMD EPYC, Intel Xeon, Intel Xeon 6975P-C).", "relaxations with a learned potential, and not DFT, 8 runs (293 atoms): 10 to 33 s each on one shared H100.", "r²SCAN relaxation in our DFT code, 7 runs (292 to 293 atoms): 12 to 24 s each on one H100.", "HSE06 relaxation in our DFT code, 4 runs (292 to 293 atoms): 499 to 1,527 s each on 16 vCPUs (AMD EPYC, Intel Xeon Platinum 8259CL).", "HSE06 single point with a search for lower states in our DFT code (292 atoms): 599 s on 32 vCPUs (AMD EPYC).", "HSE06 relaxation in our DFT code, 3 runs (293 atoms): 427 to 3,694 s each on 32 vCPUs (AMD EPYC, AMD EPYC 9755).", "HSE06 single point with a search for lower states in our DFT code, 7 runs (293 atoms): 40 to 96 s each on one H100.", "HISS single point with a search for lower states in our DFT code, 4 runs (293 atoms): 53 to 59 s each on one H100.", "HISS single point with a search for lower states in our DFT code (292 atoms): 620 s on 32 vCPUs (AMD EPYC).", "TASK single point with a search for lower states in our DFT code, 4 runs (293 atoms): 13 to 18 s each on one H100.", "TASK single point with a search for lower states in our DFT code (292 atoms): 135 s on 16 vCPUs (AMD EPYC).", "HSE06 relaxation in our DFT code, 5 runs (584 to 585 atoms): 44 to 122 s each on one H100."]}